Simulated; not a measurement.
{"material": "amorphous Y₇₉Al₁₆La₅ oxide", "family": "amorphous high-κ oxides", "design": {"base": "Y", "second": "Al", "second_percent": 16, "third": "La", "third_percent": 5, "fourth": null, "fourth_percent": 0, "nitrogen": 0}, "nominal_atomic_percent": {"Al": 6.4, "La": 2.0, "O": 60.0, "Y": 31.6}, "method": "One cell of this glass, which learned potentials quenched from the melt and DFT then relaxed. One cell's values scatter about the glass's. Springs kept the hot anions from pairing. So fast a quench leaves more disorder than a real glass has, and the composition may really crystallise or unmix. VASP then calculated the cells in r²SCAN+rVV10 at one k-point, without spin. A learned potential proposes how the ions follow a strain or a field, and directions in which it slides are pinned. That can leave one cell's modulus a fifth too high. The moduli are Voigt's averages, an upper bound. Neighbours are counted within 1.32 times the cation's usual distance to its three nearest anions, and their means are over the cations. The mean bond length averages each kind of bond's median. The formation energy is from the elements' crystals and molecules, with no correction. The electrons' responses are plain r²SCAN's. The spectrum is of independent electrons on a finer mesh, with the empty bands raised by HSE06's shift. Tauc's line is fitted where α is 30,000 to 200,000 per cm, and no gap is given where it ends well below the cells' lowest transitions. The index is at 633 nm, from ε∞ in a finite field, with that spectrum's dispersion.", "check_against_measurements": {"summary": "Against measurements on dense films and bulk glasses of oxides and oxynitrides, this method's mean error, and its root-mean-square error in a change, were: density 1% low and 5% (45 cases); Young's modulus 18% low and 21% (29 cases); index 1% high and 3% (34 cases); dielectric constant κ 3% low and 37% (76 cases); Tauc gap 13% low and 23% (31 cases, and 1 with no value). Over amorphous materials of all sorts, they were 1% high and 2% for 50 bond lengths, and 1% high and 13% for 53 coordination numbers. No formation energy or thermal conductivity was compared.", "properties": {"density": {"bar": "met", "least_change_taken_as_resolved": "12%"}, "Young's modulus": {"bar": "missed, with an error in a change of 21% (23% among films), against a bar of 11% and 64% for predicting no change", "least_change_taken_as_resolved": "26%"}, "refractive index": {"bar": "missed, with an error in a change of 4.1% among films, against a bar of 3.5% and 19% for predicting no change", "least_change_taken_as_resolved": "7%"}, "dielectric constant κ": {"bar": "missed, with an error in a change of 37% (45% among films), against a bar of 15% and 90% for predicting no change", "least_change_taken_as_resolved": "57%"}, "Tauc gap": {"bar": "missed, with an error in a change of 23%, against a bar of 9% and 39% for predicting no change", "least_change_taken_as_resolved": "26%"}, "mean bond length": {"bar": "missed, with an error in a change of 2.7% among films, against a bar of 2% and 22% for predicting no change", "least_change_taken_as_resolved": "4%"}, "mean coordination number": {"bar": "missed, with an error in a change of 13% (15% among films), against a bar of 10% and 69% for predicting no change", "least_change_taken_as_resolved": "17%"}}}, "atoms_in_the_cell": {"Al": 6, "La": 2, "O": 60, "Y": 32}, "density_g_per_cm3": 4.95, "youngs_modulus_gpa": 116.461, "mean_coordination": 5.975, "mean_bond_length_angstrom": 2.249, "formation_energy_ev_per_atom": -3.734, "static_dielectric_constant": 16.768, "refractive_index": 1.951, "tauc_gap_ev": 5.456, "bulk_modulus_gpa": 99.002, "shear_modulus_gpa": 44.657, "electronic_dielectric_constant": 3.703, "hse06_gap_between_levels_at_gamma_ev": 5.404, "failures": [], "structure_from_the_learned_potential": {"cubic_cell_side_angstrom": 11.256, "positions_angstrom": {"Al": [[7.201, 5.54, 9.261], [0.658, 5.627, 4.14], [4.682, 0.055, 3.401], [10.302, 2.018, 0.629], [3.747, 7.148, 2.656], [2.207, 7.334, 0.035]], "La": [[5.888, 10.715, 8.72], [0.61, 10.448, 0.047]], "O": [[6.136, 1.165, 6.753], [6.267, 9.684, 10.901], [4.856, 1.519, 9.577], [11.207, 7.658, 7.752], [11.093, 0.984, 4.39], [3.788, 7.523, 10.555], [10.525, 2.383, 7.061], [8.744, 9.42, 4.504], [10.384, 1.143, 10.356], [7.666, 0.736, 9.598], [8.792, 6.723, 5.942], [4.586, 3.727, 5.957], [7.571, 3.867, 8.879], [0.736, 10.888, 8.636], [3.741, 5.482, 2.187], [9.769, 6.744, 0.069], [3.885, 11.065, 1.885], [3.469, 7.828, 4.252], [6.012, 4.307, 3.268], [3.691, 10.861, 7.33], [3.234, 10.951, 4.469], [11.005, 4.68, 5.385], [6.166, 1.38, 0.997], [0.341, 4.993, 2.524], [5.077, 1.693, 3.867], [0.519, 1.689, 1.479], [1.128, 8.298, 10.279], [0.07, 4.689, 8.4], [8.296, 1.185, 4.204], [3.542, 7.947, 7.182], [5.878, 5.83, 8.044], [9.605, 10.693, 6.711], [7.95, 9.11, 8.733], [0.228, 7.347, 4.28], [2.332, 5.29, 4.81], [2.931, 5.169, 7.776], [8.648, 6.374, 8.712], [2.968, 2.672, 2.027], [6.281, 9.517, 6.711], [10.611, 3.68, 0.061], [2.048, 2.411, 10.402], [6.056, 6.984, 5.251], [8.864, 3.92, 3.325], [1.975, 1.983, 7.391], [6.668, 6.415, 10.658], [3.031, 10.72, 10.687], [8.211, 9.624, 1.843], [5.875, 10.206, 4.056], [2.295, 2.464, 4.785], [1.779, 5.696, 10.836], [9.014, 1.299, 1.578], [2.476, 8.014, 1.671], [7.814, 6.486, 2.484], [5.272, 7.777, 2.02], [7.575, 3.928, 0.856], [8.071, 3.877, 5.96], [9.656, 9.837, 10.814], [1.004, 9.598, 5.875], [0.518, 10.305, 2.485], [4.929, 4.086, 10.928]], "Y": [[5.931, 5.482, 1.294], [7.104, 8.468, 3.239], [1.719, 8.874, 7.993], [9.685, 10.923, 3.113], [3.907, 1.454, 5.93], [8.171, 8.12, 10.75], [6.385, 3.27, 7.078], [3.986, 5.564, 9.583], [4.055, 6.114, 6.132], [0.37, 0.463, 6.479], [9.803, 2.737, 4.867], [10.285, 8.407, 5.879], [4.369, 9.336, 5.721], [9.57, 4.994, 7.159], [11.084, 6.493, 9.659], [9.448, 5.126, 1.509], [7.554, 11.012, 5.643], [1.591, 3.972, 6.53], [7.181, 7.585, 7.184], [1.602, 8.936, 3.795], [7.546, 5.436, 4.404], [3.96, 1.548, 0.457], [1.502, 3.924, 0.949], [7.181, 2.49, 2.698], [4.389, 9.275, 0.532], [6.663, 2.709, 10.497], [9.451, 10.826, 8.895], [3.873, 3.79, 3.697], [2.804, 0.808, 8.98], [7.741, 11.14, 0.419], [0.172, 2.694, 9.2], [1.703, 1.097, 3.166]]}}, "structure_relaxed_by_dft": {"cubic_cell_side_angstrom": 11.25, "positions_angstrom": {"Al": [[7.216, 5.535, 9.272], [0.653, 5.62, 4.14], [4.676, 0.055, 3.393], [10.301, 2.014, 0.615], [3.744, 7.152, 2.653], [2.21, 7.324, 0.037]], "La": [[5.896, 10.714, 8.706], [0.617, 10.454, 0.046]], "O": [[6.137, 1.174, 6.738], [6.253, 9.686, 10.881], [4.866, 1.535, 9.551], [11.198, 7.665, 7.754], [11.086, 0.978, 4.383], [3.796, 7.508, 10.561], [10.516, 2.375, 7.057], [8.745, 9.424, 4.492], [10.41, 1.137, 10.341], [7.672, 0.745, 9.6], [8.777, 6.727, 5.935], [4.58, 3.73, 5.954], [7.597, 3.865, 8.893], [0.745, 10.882, 8.624], [3.73, 5.486, 2.182], [9.76, 6.74, 0.079], [3.864, 11.067, 1.881], [3.46, 7.818, 4.252], [5.999, 4.308, 3.266], [3.696, 10.857, 7.326], [3.238, 10.95, 4.469], [10.994, 4.675, 5.38], [6.155, 1.38, 1.001], [0.336, 4.98, 2.528], [5.069, 1.693, 3.855], [0.515, 1.673, 1.472], [1.138, 8.296, 10.274], [0.07, 4.691, 8.393], [8.293, 1.178, 4.186], [3.544, 7.944, 7.187], [5.888, 5.788, 8.048], [9.612, 10.684, 6.7], [7.953, 9.113, 8.73], [0.229, 7.337, 4.283], [2.324, 5.285, 4.807], [2.931, 5.158, 7.775], [8.649, 6.379, 8.705], [2.959, 2.673, 2.025], [6.285, 9.509, 6.693], [10.599, 3.677, 0.058], [2.057, 2.408, 10.403], [6.038, 6.978, 5.263], [8.85, 3.921, 3.335], [1.96, 1.985, 7.399], [6.674, 6.415, 10.66], [3.043, 10.706, 10.66], [8.183, 9.611, 1.835], [5.872, 10.206, 4.051], [2.291, 2.455, 4.788], [1.769, 5.691, 10.826], [9.006, 1.299, 1.557], [2.476, 8.018, 1.668], [7.8, 6.475, 2.488], [5.272, 7.78, 2.023], [7.572, 3.922, 0.866], [8.053, 3.868, 5.97], [9.651, 9.844, 10.822], [1.016, 9.588, 5.871], [0.514, 10.294, 2.476], [4.931, 4.071, 10.93]], "Y": [[5.924, 5.485, 1.296], [7.099, 8.457, 3.253], [1.726, 8.873, 8.008], [9.68, 10.923, 3.095], [3.916, 1.458, 5.922], [8.171, 8.128, 10.771], [6.368, 3.282, 7.111], [3.992, 5.555, 9.575], [4.045, 6.111, 6.122], [0.38, 0.453, 6.469], [9.792, 2.729, 4.873], [10.282, 8.409, 5.877], [4.363, 9.329, 5.718], [9.56, 4.995, 7.157], [11.072, 6.495, 9.656], [9.438, 5.123, 1.517], [7.553, 11.008, 5.632], [1.592, 3.969, 6.522], [7.173, 7.578, 7.196], [1.593, 8.927, 3.789], [7.528, 5.426, 4.411], [3.96, 1.567, 0.446], [1.495, 3.925, 0.945], [7.17, 2.491, 2.704], [4.381, 9.276, 0.536], [6.679, 2.708, 10.501], [9.454, 10.825, 8.89], [3.865, 3.791, 3.688], [2.811, 0.818, 8.973], [7.721, 11.135, 0.419], [0.185, 2.692, 9.178], [1.709, 1.088, 3.157]]}}, "run_times": ["melt and quench on the learned potential PET-MAD-S 1.6 (with VASP's single points, to correct its pressure), 6 runs (100 atoms): 5,866 to 11,012 s each on 4 vCPUs (AMD EPYC, Intel Xeon).", "r²SCAN+rVV10 relaxation in VASP, 6 runs (100 atoms): 335 to 935 s each on 16 vCPUs (AMD EPYC).", "r²SCAN response to a field in VASP, 4 runs (100 atoms): 2,368 to 3,980 s each on 16 vCPUs (AMD EPYC).", "r²SCAN+rVV10 force constants in VASP, 4 runs (100 atoms): 548 to 863 s each on 16 vCPUs (AMD EPYC).", "r²SCAN+rVV10 elastic constants in VASP, 6 runs (100 atoms): 775 to 1,600 s each on 16 vCPUs (AMD EPYC, Intel Xeon).", "HSE06 levels in VASP, 4 runs (100 atoms): 272 to 482 s each on 16 vCPUs (AMD EPYC, Intel Xeon).", "r²SCAN optical spectrum in VASP, 4 runs (100 atoms): 617 to 1,593 s each on 16 vCPUs (AMD EPYC, Intel Xeon)."]}